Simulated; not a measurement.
{"formula": "Y4RuIr3", "space_group": "P4/mmm", "property": "Mössbauer parameters", "of": {"nucleus": "193Ir"}, "method": {"name": "r²SCAN", "program": "dft", "known_error": "These runs use's own PAW data, which differ from the ground state's."}, "notes": ["Spin–orbit coupling is left out, which can move the gradients at and beside Ir. In our tests it moved some heavy elements' by next to nothing, and Bi's in Bi₂Se₃ by over half."], "caution": "The crystal's structure or ground state is in some doubt; see the notes after the results.", "values": {"sites": {"Ir1": {"isomer_shift_mm_per_s": 1.29, "quadrupole_splitting_mm_per_s": -0.47, "Vzz_1e21_V_per_m2": -3.04, "asymmetry": 0, "Vzz_axis": "along c"}, "Ir2": {"isomer_shift_mm_per_s": 1.24, "quadrupole_splitting_mm_per_s": -0.66, "Vzz_1e21_V_per_m2": -4.26, "asymmetry": 0, "Vzz_axis": "along c"}}, "mean_isomer_shift_mm_per_s": 1.26}, "structure": {"cell": {"a": 3.414, "c": 13.596}, "sites": [["Y", "2g", 0, 0, 0.1229], ["Y", "2g", 0, 0, 0.3741], ["Ru", "1c", 0.5, 0.5, 0], ["Ir", "1d", 0.5, 0.5, 0.5], ["Ir", "2h", 0.5, 0.5, 0.2496]], "relaxed_in": "r²SCAN", "starting_structure": "a calculated one from the Alexandria database"}, "ground_state": {"method": "r²SCAN", "program": "dft", "energy_above_hull_meV_per_atom": 33, "magnetic_order": "none"}, "notes_on_the_results": {"notes": ["The parameters are for atoms at rest. Velocities are for the γ ray of 73 keV. The splitting has the sign of eQVzz, for the ground level's tabulated quadrupole moment Q of +751 mb (Stone, IAEA, INDC(NDS)-0833, 2021). A site's number counts its element's sites in the structure's order.", "By Löwdin's projections in the DFT code, Ir1's d orbitals hold 8.14 electrons, and dxy + dx²−y² − (dxz + dyz)/2 − dz² is +0.01, with z along the axis of Vzz; Ir2's d orbitals hold 8.13 electrons, and dxy + dx²−y² − (dxz + dyz)/2 − dz² is +0.01, with z along the axis of Vzz. These counts move charge from anions to cations, so they compare only between sites with like neighbours, and to about 0.03 electron. A positive imbalance makes Vzz more positive, but uneven p orbitals, which aren't counted, often outweigh it.", "The isomer shift is against Ir metal, from the density at the nucleus by a straight line that is fitted to the measured shifts of 7 sites. So few sites make the known error itself unsure, and five of them are complex ions, which we calculated in salts of our own choice.", "The remaining notes are on the crystal's structure and ground state.", "Another structure of this formula, one built by analogy with a form of LiY₄Ir₃, in space group I4/mmm, lies 12 meV per atom below the crystal."]}, "run_times": {"this_property": ["r²SCAN single point with electric field gradients (8 atoms, 2,592 k-points): 46 s on 4 vCPUs (Intel Xeon).", "r²SCAN single point with electric field gradients on a coarser k-mesh as a check (8 atoms, 1,176 k-points): 66 s on 4 vCPUs (Intel Xeon).", "r²SCAN single point (8 atoms, 576 k-points): 37 s on 4 vCPUs (Intel Xeon).", "Together these used 9.9 vCPU-minutes."]}}